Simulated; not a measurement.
{"step": "HF* → F* + H*", "face": "CoSi₂(110)", "about": "Part of a network of reactions for the thermal atomic layer deposition of CoSi2 on itself. The slab was cut from the crystal at rev-vdW-DF2's lattice (a = 5.349 Å), and is 7.6 Å thick, with its lowest 60% of atoms held and Co and Si outermost. In rev-vdW-DF2 its surface energy is 16% above that of the lowest face that was tried, (111), at chemical potentials midway between those of the film's equilibria with its two neighbouring solids. In rev-vdW-DF2's tests of this slab with Cl, CO and an adatom, a finer k-mesh than the energies' moved an energy of adsorption by up to 0.03 eV (1.8%), a wider cell (where the site was the same) by 0.02 eV (1.3%), and more held layers by 0.03 eV (1.8%), where the percentages are of those energies' mean size.", "method": "Plane-wave PAW DFT in our DFT code. rev-vdW-DF2 made the structures and vibrations, from starts that learned potentials proposed, and r²SCAN+rVV10, optB88-vdW and RPBE are single points on those structures. optB88-vdW is close kin to rev-vdW-DF2, so their agreement shows little, and RPBE has no dispersion, so it binds large fragments too weakly. A star marks what is adsorbed. Each fragment is alone in its cell on a clean face, where a film that grows is crowded and rough. Energies are electronic, with no zero-point energy unless they say so. The slab is Co30Si60, with its lowest 54 atoms held, in a cell of 1.21 nm² by 22.5 Å, with a dipole correction. Its k-mesh is 2×2 shifted for structures and 3×3 shifted for energies, which are extrapolated from a Gaussian smearing of 0.2 eV. Each energy had a search for lower electronic states. rev-vdW-DF2's also tested for a magnet, and the other methods have spin only where it found one. Wavenumbers are with the slab held still, so by the reduced mass the stretch of a bond to one of its atoms is too low, by up to about half where that atom is much the lighter. Reactants and products are each at their lowest found, and apart, from runs that aren't among those timed here. Free molecules and solids were relaxed in rev-vdW-DF2 too, in cells and meshes of their own, and each method has one cutoff for them and the slab. Atoms count as bonded within 1.22 times the sum of their covalent radii plus 0.1 Å, and hollows of different stacking aren't told apart.", "search": "The learned potential PET-MAD began 18 scans and 40 guesses with the bonds half made, and refined the lowest, which it also tried at 24 other places. Another learned potential climbed from 32 copies of the lowest tops. DFT tried 2 of the lowest paths, and a lower one may exist. Moves between sites and conformers are taken to be faster than the step. One calculator jumped between all these structures, which is the likely cause of any warning on its trajectory's energy.", "known_errors": ["Against 15 barriers of small molecules on Ru, Rh, Ir and NiAl, derived from measurements (three are those of functionals that match molecular beams, one of them RPBE), the mean absolute error was 0.41 eV (46% of the mean size) in rev-vdW-DF2, 0.50 (55%) in r²SCAN+rVV10, 0.35 (39%) in optB88-vdW and 0.16 (18%) in RPBE. On average rev-vdW-DF2 put the 7 from the gas 0.56 eV (77%) too low, the 5 splittings on the surface 0.29 eV (31%) too low and the 3 recombinations 0.28 eV (22%) too high. In rev-vdW-DF2, 29 differences between them of over 0.2 eV (0.87 on average) were 58% off, and 86% had the right sign. So rev-vdW-DF2 missed our pass mark (0.2 eV and 25%, with differences under 50% off and 85% right in sign). RPBE met it. Trends between faces are barely tested. No measured case had a halogen, a precursor or a large ligand, or was on Mo or a silicide.", "A random 162 steps were searched again on PET-MAD alone, about three times as hard and from another seed. In rev-vdW-DF2 its top was over 0.1 eV lower (about 14% of a typical barrier) in 24, and that much higher in 11. Only 10 of the lower ones were converged saddles that lead to the products, and those were at most 0.5 eV lower.", "As a test of the program alone, VASP made r²SCAN+rVV10 single points on the same structures for 1099 steps of smaller fragments without spin. Its barriers differed from our DFT code's by a mean 0.004 eV (0.6% of their mean size), and by at most 0.03."], "outcome": "The top is a saddle that was converged on DFT's forces, with a negative curvature along its mode. DFT relaxations from its two sides gave the structures before and after it. Those could stop at 0.05 eV/Å, so either may be a shelf and no true minimum.", "top_above_the_reactants_eV": {"rev-vdW-DF2": 0.37, "r²SCAN+rVV10": 0.38, "optB88-vdW": 0.39, "RPBE": 0.56, "range": "0.19 eV, 45% of their mean size (0.02 eV without RPBE)"}, "top_above_the_free_molecule_eV": {"rev-vdW-DF2": 0.15, "r²SCAN+rVV10": 0.1, "optB88-vdW": 0.16, "RPBE": 0.51, "range": "0.41 eV, 178% of their mean size (0.06 eV without RPBE)", "signs": "agree"}, "reaction_energy_eV": {"rev-vdW-DF2": -1.23, "r²SCAN+rVV10": -1.42, "optB88-vdW": -1.27, "RPBE": -1.02, "range": "0.40 eV, 32% of their mean size (0.19 eV without RPBE)", "signs": "agree"}, "rates": {"about": "By transition-state theory, at kT/h over the highest in free energy of the top and the two sides, with no tunnelling, diffusion or count of equivalent paths. Where two fragments meet, a constant is per site, and is to be multiplied by both coverages. The adsorbate's atoms vibrate harmonically on a rigid slab, with imaginary modes and those under 50 cm⁻¹ raised to that, which understates the entropy of what is loosely bound.", "°C": [200, 300, 400], "forward": {"rev-vdW-DF2_zero_point_change_to_the_top_eV": -0.12, "rev-vdW-DF2_prefactor_over_the_top_at_300_°C_per_s": "2.3e+11", "log10_rate_constant_per_s": {"rev-vdW-DF2": [8.8, 9.2, 9.5], "r²SCAN+rVV10": [8.6, 9.1, 9.4], "optB88-vdW": [8.5, 9.0, 9.3], "RPBE": [6.8, 7.6, 8.1], "range": [2.0, 1.6, 1.4], "range_without_RPBE": [0.3, 0.2, 0.2]}}, "backward": {"rev-vdW-DF2_zero_point_change_to_the_top_eV": -0.08, "rev-vdW-DF2_prefactor_over_the_top_at_300_°C_per_s": "9.4e+12", "log10_rate_constant_per_s": {"rev-vdW-DF2": [-3.1, -0.3, 1.7], "r²SCAN+rVV10": [-5.5, -2.2, 0.1], "optB88-vdW": [-4.0, -0.9, 1.2], "RPBE": [-3.0, -0.2, 1.8], "range": [2.5, 2.0, 1.7], "range_without_RPBE": [2.4, 1.9, 1.6]}}, "from_the_gas": {"about": "Of an ideal gas that is trapped at every collision, and then either leaves or takes this step, on 15 sites a nm².", "collisions_per_site_and_s_at_10_Pa": [18000.0, 16000.0, 15000.0], "log10_chance_per_collision": {"rev-vdW-DF2": [-2.9, -2.8, -2.6], "r²SCAN+rVV10": [-2.4, -2.3, -2.2], "optB88-vdW": [-3.1, -2.9, -2.7], "RPBE": [-6.8, -6.0, -5.3], "range": [4.4, 3.7, 3.1], "range_without_RPBE": [0.7, 0.6, 0.5]}}}, "in_rev-vdW-DF2": {"apart": {"HF*": "no bond to the slab", "F*": "F to 1 Si", "H*": "H to 1 Co and 1 Si"}, "along_the_path": {"before": {"eV_against_the_top_on_the_structures_mesh": -0.35, "parting_F1–H2_Å": 0.95, "bonded": "no bond to the slab"}, "top": {"eV_against_the_top_on_the_structures_mesh": 0.0, "parting_F1–H2_Å": 1.15, "bonded": "F to 1 Si"}, "after": {"eV_against_the_top_on_the_structures_mesh": -1.62, "parting_F1–H2_Å": 2.79, "bonded": "F to 1 Si; H to 1 Co and 1 Si"}}, "at_the_top": {"bonds_to_the_slab_Å": {"F1–Si(s)": [2.03]}, "own_bonds_Å": {"F1–H2": 1.15}, "bader_charge_e": -0.37, "bader_charges_e": {"F1": -0.75, "H2": 0.38}, "work_function_eV": {"clean": 5.09, "with_it": 5.15}, "largest_move_of_a_slab_atom_Å": 0.21, "wavenumbers_cm-1": "776i 120 152 422 733 963", "structure_Å": "F1 0.00 0.00 1.61; H2 0.70 -0.79 1.16; Si(s) 0.33 1.09 -0.08"}}, "notes": ["No barrier was sought between the gas and its adsorbed state."], "run_times": ["a search for a fragment's poses with the learned potential PET-MAD (92 atoms): 301 s on 16 vCPUs (AMD EPYC).", "a search for a step's saddles with the learned potential PET-MAD (92 atoms): 1,483 s on 16 vCPUs (Intel Xeon).", "rev-vdW-DF2 search for a saddle and its ends in our DFT code, with the learned potential PET-MAD choosing the steps (92 atoms): 592 s on 16 vCPUs (AMD EPYC).", "rev-vdW-DF2 relaxation of a slab in our DFT code (90 atoms): 25 s on 16 vCPUs (AMD EPYC).", "rev-vdW-DF2 single point on a slab in our DFT code, with a search for lower electronic states, 3 runs (90 to 92 atoms): 28 to 410 s each on 16 vCPUs (AMD EPYC, Intel Xeon).", "r²SCAN+rVV10 single point on a slab in our DFT code, with a search for lower electronic states, 2 runs (90 to 92 atoms): 234 to 306 s each on 16 vCPUs (AMD EPYC, Intel Xeon).", "optB88-vdW single point on a slab in our DFT code, with a search for lower electronic states, 2 runs (90 to 92 atoms): 46 to 87 s each on 16 vCPUs (Intel Xeon).", "RPBE single point on a slab in our DFT code, with a search for lower electronic states, 2 runs (90 to 92 atoms): 38 to 50 s each on 16 vCPUs (AMD EPYC, Intel Xeon).", "searches for saddles and their ends with a learned potential, and not DFT (92 atoms): 18 s on one shared H100.", "rev-vdW-DF2 force constants of an adsorbate by finite differences in our DFT code (92 atoms): 233 s on 16 vCPUs (AMD EPYC)."]}